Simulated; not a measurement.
{"material": "amorphous Sc₂O₃ on Ge", "family": "amorphous oxides melted in DFT on cubic channels", "design": {"channel": "Ge", "host": "Sc", "guest": null, "share": 0.4, "nitrogen": 0}, "what": "band alignment of amorphous Sc₂O₃ and Ge(001), as the mean of 3 stacks", "method": "A stack is periodic, with two abrupt interfaces on Ge(001), and has no native oxide, interlayer or hydrogen. No fixed charge is added. The insulator has just enough extra anions to take the electrons of the faces' cut bonds. The insulator was first melted and quenched between the faces by the learned potential PET-MAD. It was melted again by Langevin dynamics in r²SCAN (420 eV, Γ point, steps of 3 fs, every mass set to 25 u), for 3.6 ps at 4500 K, and cooled over 8.1 ps. The channel was held as the potential had left it, and its outer three planes were freed below 1100 K. Then r²SCAN relaxed it for up to about eight steps at one k-point, with the channel's inner planes held, and lined up the two sides by the potentials at their atoms. The insulator's edges are medians over 5 cells of the glass alone, which PET-MAD quenched and r²SCAN relaxed. They are from PBE0 with 1/ε∞ of exact exchange, in one snapshot of PET-MAD's zero-point and 300 K vibrations. The channel's edges are HSE06's at r²SCAN's lattice, with the valence edge raised as spin–orbit coupling raises r²SCAN's. The code is our DFT code, but for the channel's lattice and spin–orbit shift and the glass's ε∞, which are VASP's. VASP is version 6.6.1, in our patched build r9 for the channel, and our patched build r10 for the permittivity. Stacks and cells of the glass are tested by their structures, with limits of our own, and those that fail are left out of the means. A stack fails if an atom of its insulator ended over 2 Å inside the channel, if no chain of bonds leads through its insulator, if it holds a molecule of N₂, or if it partly crystallised. A cell of the glass fails for either of the last two reasons, and also counts as partly crystallised if neighbouring cations' bond-order vectors q₆ overlap by over 0.5 on average. One with a bond between two anions is also run in r²SCAN on 2×2×2 k-points, and fails unless it has a gap of at least 0.5 eV there. Any that fail several tests are counted under only one. The method's own check against measurements was made without these tests. In 1 of the 5 cells of the glass that count, the conduction edge passes over a different number of empty levels in the snapshot than at rest, so its shift with the vibrations is partly a change of level. PET-MAD gives forces in two ways, as the gradient of its energy and by a quicker direct prediction, which needn't agree with it. The glass alone was quenched with the gradient. The stacks, and the glasses in the method's own check against measurements, were quenched with the direct forces. On average, the middles of the stacks' films are 87% as dense as the glass. In 1 of the 3 stacks that count, the potential bends inside the channel as if that had lost electrons to the film. The optical permittivity is from r²SCAN in VASP.", "check_against_measurements": {"summary": "This method failed its check, on eight pairs whose measured values were already known, all by internal photoemission in one group. The insulator's conduction edge over the channel's valence edge was 0.46 eV off about its mean miss (root mean square), where 0.35 was asked. The same stacks gave about 0.6 without the DFT melt, and one value for every pair would give 0.22. The edge lay 0.4 eV too low on silicon, on average, with ZrO₂'s 0.9 eV too low, and 0.4 eV too high on Ge and GaAs. Barriers for holes weren't scored. The channel's gap, which the barrier for electrons subtracts, is unchecked, as are the density, the permittivity and the bonds.", "properties": {}}, "caveats": ["The channel's faces keep much of the shape that the potential gave them. In trials, about three quarters of silicon's bonds to the insulator outlasted the DFT melt, and a third of Ge's and GaAs's. A silica-rich glass may melt only in part, as half or more of a silica layer's bonds outlasted it too.", "A stack has a gap if r²SCAN gives it over 0.3 eV at its one k-point. The others are averaged in, and the mean is unsound if they are the majority.", "By our own rule, a cell is partly crystallised if its cations' strongest Bragg peak is over half a perfect crystal's. Glassy ones have 0.15 to 0.4 of it, and some lie between.", "The hybrid's gaps of these glasses can miss those of real films by about 2 eV either way. Silica's is 9.9 eV against a measured 8.9 (Afanas'ev and Stesmans, 2000)."], "percent_of_stacks_with_a_gap": 100.0, "channel_gap_ev": 0.618, "values": {"electron_barrier_ev": null, "hole_barrier_ev": null, "insulator_gap_ev": 5.801, "density_g_cm3": 3.718, "optical_permittivity": 4.258}, "standard_errors_of_sampling": {"electron_barrier_ev": null, "hole_barrier_ev": null, "insulator_gap_ev": 0.154, "density_g_cm3": 0.042, "optical_permittivity": 0.049}, "standard_deviation_between_stacks_ev": null, "with_the_glass_edges_from": {"r2scan": {"electron_barrier_ev": null, "hole_barrier_ev": null}, "hse06": {"electron_barrier_ev": null, "hole_barrier_ev": null}, "dielectric_dependent_pbe0_at_rest": {"electron_barrier_ev": null, "hole_barrier_ev": null}}, "tests_of_the_structures": {"stacks": {"calculated": 4, "passed": 3, "with_an_atom_inside_the_channel": 1}, "cells_of_the_glass": {"calculated": 6, "passed": 5, "partly_crystallised": 1}}, "without_the_dft_melt": {"electron_barrier_ev": null, "hole_barrier_ev": null}, "definitions": "The barrier for holes is the channel's valence edge less the insulator's, and that for electrons is the insulator's conduction edge less the channel's. By our own rule, the glass's valence edge passes over one filled level for every 20 anions, which in oxides usually puts it 0.2 to 0.7 eV under the highest, and with nitrogen can put it further. Its conduction edge passes over up to as many empty levels that are spread over fewer than ten atoms.", "notes_on_the_results": {"why_null": "Values of electron_barrier_ev, hole_barrier_ev and standard_deviation_between_stacks_ev that aren't known to be sound are left out."}, "run_times": ["r²SCAN and HSE06 on the channel's crystal in our DFT code (8 atoms): 44 s on 16 vCPUs (Intel Xeon).", "melt and quench of the insulator on the channel with PET-MAD, 4 runs (234 atoms): 1,037 to 1,738 s each on 16 vCPUs (AMD EPYC).", "r²SCAN dynamics of the stack in our DFT code, 156 runs (234 atoms): 823 to 4,262 s each on 16 vCPUs (AMD EPYC, Intel Xeon).", "r²SCAN relaxation of the stack in our DFT code, 8 runs (234 atoms): 286 to 399 s each on 16 vCPUs (AMD EPYC, Intel Xeon).", "melt, quench and vibrations of the glass with PET-MAD, on its energy's gradient, 6 runs (105 atoms): 5,042 to 5,521 s each on 4 vCPUs (AMD EPYC).", "r²SCAN relaxation of the glass in our DFT code, 6 runs (105 atoms): 100 to 505 s each on 16 vCPUs (AMD EPYC, Intel Xeon).", "levels of the glass in our DFT code, once with HSE06 and twice with dielectric-dependent PBE0, 6 runs (105 atoms): 187 to 273 s each on 16 vCPUs (AMD EPYC)."]}